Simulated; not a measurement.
{"formula": "Sr3SnAt2", "space_group": "Immm", "property": "refractive index and optical absorption", "method": {"name": "r²SCAN+rVV10 by independent particles, moved to HSE06's gap, without excitons, local fields, phonons or spin–orbit coupling", "program": "dft", "known_error": "In our tests on 54 crystals with direct gaps over 1.2 eV, it missed the refractive index measured below the gap by 3% on average, while Abbe numbers were about a quarter too high, and absorption near the edge was often only half the measured."}, "notes": ["If p, d or f levels of At form a band edge, spin–orbit coupling mixes them, which can shrink the spread between polarisations.", "The remaining notes are on the crystal's structure and ground state.", "Nearly all the compounds of At from which the hull is built are copies of like elements' compounds, so a missing competing phase is likelier than usual.", "Spin–orbit coupling, left out unless a result names it, is strong in At. In our r²SCAN tests it raised four astatides' formation energies by 0.2 eV per At atom, lowered KAtF₄'s by as much, and narrowed the astatides' gaps by up to 0.9 eV."], "caution": "The crystal's structure or ground state is in some doubt; see the notes after the results.", "structure": {"cell": {"a": 4.933, "b": 6.713, "c": 15.129}, "sites": [["Sr", "2a", 0, 0, 0], ["Sr", "4i", 0, 0, 0.3625], ["Sn", "2d", 0.5, 0, 0.5], ["At", "4j", 0.5, 0, 0.1814]], "relaxed_in": "r²SCAN+rVV10", "starting_structure": "a guess, made by putting other elements into another crystal's structure, with its cell estimated from like compounds, by learned potentials and a fit to DFT's volumes"}, "values": {"refractive_index_at_long_wavelengths": 3.17, "electronic_permittivity": 10.1, "refractive_index_at_589_nm": 3.1, "refractive_index_at_589_nm_by_polarisation": {"along a": 3.08, "along b": 3.05, "along c": 3.23}, "birefringence_at_long_wavelengths": 0.373, "birefringence_at_589_nm": 0.185, "abbe_number": null, "onset_of_direct_absorption_at_1_per_μm_eV": 0.5, "onset_above_band_gap_eV": 0.16, "onset_of_direct_absorption_at_10_per_μm_eV": 1.34, "direct_absorption_at_589_nm_per_μm": 35, "efficiency_of_an_ideal_solar_cell_0.5_μm_thick_by_direct_absorption_percent": 6.2}, "ground_state": {"method": "r²SCAN+rVV10", "program": "dft", "energy_above_hull_meV_per_atom": 7, "magnetic_order": "none"}, "notes_on_the_results": {"notes": ["Every transition is moved up by 0.06 eV, which makes the least direct gap 0.33 eV, as in HSE06. That is also its band gap.", "The transition across r²SCAN+rVV10's least direct gap, at Γ, is allowed: its Kane energy 2|p|²/m is 1.39 eV, as a mean over polarisations (4.2 along a, 0.00 along b and 0.00 along c).", "Some polarisation reaches 1 per μm at 0.36 eV, and at 0.93 eV all of them do, a spread of 0.57 eV. By axis, it is first reached at 0.36 eV along a, 0.74 eV along b and 0.93 eV along c.", "Up to 7 eV, the mean ε₂, smoothed by 0.1 eV, has a peak of 9.9 at 2.1 eV.", "Light of 589 nm lies above the direct gap, so the index there is the real part of a complex one, which we haven't tested and which can change fast with the wavelength. The mean index doesn't rise from 656 nm to 486, where it is 3.43 and 2.38, so it has no Abbe number.", "Sunlight (AM1.5G) offers 68.2 mA/cm² above the band gap of 0.33 eV, of which a film 500 nm thick on a mirror, with no reflection at its front, absorbs 64.8. With only the radiative loss of a perfect absorber with that gap, a film's efficiency would be 6.2%.", "The onsets share the error of HSE06's gap. In our tests on 27 semiconductors to which it gave under 1 eV, HSE06 missed the measured gap by 0.2 eV on average.", "The remaining notes are on the crystal's structure and ground state.", "In r²SCAN+rVV10, a gap as narrow as this crystal's is often half the real one, or less."]}, "run_times": {"this_property": ["HSE06 single point with band energies, 3 runs (6 atoms, 72 k-points): from 22 s (bands at 1 k-point) to 2.0 min (bands at 4 k-points) on 16 vCPUs (Intel Xeon), summing to 3.2 min.", "r²SCAN+rVV10 single point with independent-particle optics, 2 runs (6 atoms, 144 k-points): 51 s (1 k-point for the optics, 25 empty bands) and 6.7 min (57 empty bands, k·p interpolation between the k-points) on 4 vCPUs (Intel Xeon).", "Together these used 82 vCPU-minutes."]}}